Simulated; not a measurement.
{"formula": "BaPdCuIn", "space_group": "R3m", "property": "orbital make-up of the electronic states", "method": {"name": "r²SCAN, with Löwdin's projections of the states", "program": "our DFT code", "known_error": "In our tests on 61 crystals, our DFT code and VASP agreed within 0.05 eV on a centre and 1 point on a share nine times in ten, but another choice of orbitals often changes a share by 10 to 60% of itself, and typically moves a centre by 0.1 eV, or by 0.3 for an early metal's d and 0.7 for a metal's p."}, "notes": ["Our DFT code projects the states on free atoms' orbitals, made orthogonal by Löwdin's method, and our own script averages over energy, so counts and shares are approximate.", "A shell's centre is the mean energy of the middle 80% of its filled states, over all its element's atoms, and its marks are the means around their 10% and 90% points. Its count includes its share of the bonds, so a formally empty shell has one too.", "Energies are from the Fermi level, and states are counted down to −12 eV, or −17 for Ba 5p, In 5s and In 5p. A shell may have gaps between its marks, so its centre is a mean and needn't be a level. Weight in a distant band can pull a mark far out, and the centre too.", "Densities of states are of both spins, and are converged to about 5%, except beside narrow peaks and in dips. Those at the Fermi level are averaged over about 0.1 eV, so beside a steep edge they take in its tail.", "The rest of the states lies in shells that aren't named, such as most elements' outer s, or in no orbital, as between the atoms. Most metals' empty p shells aren't projected on, so their neighbours' counts and shares take in part of that weight.", "The empty d shell of Ba is projected on for the shares, and not for the counts.", "The d shell of Ba is wide enough to take in part of the neighbours' states, so its weight at the Fermi level can be too high.", "These states are calculated without spin–orbit coupling, which would split Ba 5p and In 5p."], "structure": {"cell": {"a": 4.622, "c": 16.728}, "sites": [["Ba", "3a", 0, 0, 0], ["Pd", "3a", 0, 0, 0.1897], ["Cu", "3a", 0, 0, 0.813], ["In", "3a", 0, 0, 0.5024]], "relaxed_in": "r²SCAN", "starting_structure": "a calculated one from the Alexandria database"}, "values": {"filled_shells": {"Ba 5p": {"electrons_per_atom": 6.0, "centre_eV": -14.09, "lower_mark_eV": -14.2, "upper_mark_eV": -14.0}, "Pd 4d": {"electrons_per_atom": 9.5, "centre_eV": -3.01, "lower_mark_eV": -4.1, "upper_mark_eV": -2.0}, "Cu 3d": {"electrons_per_atom": 9.8, "centre_eV": -2.93, "lower_mark_eV": -3.7, "upper_mark_eV": -2.2}, "In 5s": {"electrons_per_atom": 1.4, "centre_eV": -5.96, "lower_mark_eV": -7.4, "upper_mark_eV": -1.7}, "In 5p": {"electrons_per_atom": 2.7, "centre_eV": -2.38, "lower_mark_eV": -5.1, "upper_mark_eV": -0.3}}, "states_at_the_fermi_level_per_eV_per_atom": 0.57, "mean_states_per_eV_per_atom_in_ranges_from_the_fermi_level": {"−1.5 to 0 eV": 0.43, "−0.3 to 0 eV": 0.45, "0 to 0.3 eV": 0.69, "0 to 1.5 eV": 0.58}, "shares_at_the_fermi_level_percent": {"In 5p": 43, "Ba 5d": 24, "Pd 4d": 11, "Cu 3d": 5, "In 5s": 2, "the rest": 16}, "states_at_the_fermi_level_per_eV_per_atom_of_its_element": {"Ba 5d": 0.55, "Pd 4d": 0.25, "Cu 3d": 0.11, "In 5s": 0.05, "In 5p": 0.97}}, "ground_state": {"method": "r²SCAN", "program": "our DFT code", "energy_above_hull_meV_per_atom": 66, "magnetic_order": "none"}, "notes_on_the_results": {"notes": ["Within 1.5 eV of the Fermi level the density of states, per eV and atom and averaged over about 0.1 eV, is highest (0.76) at +1.10 eV. Within 1.5 eV of the Fermi level it is lowest (0.35) at +0.60 eV."]}, "run_times": {"this_property": ["Our DFT code, r²SCAN single point with density of states, 2 runs (4 atoms, 9×9×9 k-mesh, 17×17×17 k-mesh for the density of states): 23 to 26 s each on 16 vCPUs (AMD EPYC).", "Of these, the runs added for the analysis of the shells (methods run: r²SCAN) used 6.9 vCPU-minutes.", "Of these, the runs added for the analysis of the Fermi level (methods run: r²SCAN) used 6.1 vCPU-minutes.", "A calculation may also rest on runs that weren't added for it."]}}